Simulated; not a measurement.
{"material": "amorphous Sc₀.₉Ta₀.₁O₁.₆ on GaN", "family": "amorphous insulators on GaN and silicon carbide", "design": {"channel": "GaN", "host": "Sc", "guest": "Ta", "share": 0.1, "nitrogen": 0}, "what": "one cell of amorphous Sc₀.₉Ta₀.₁O₁.₆", "formula": "Sc36Ta4O64", "method": "Quenched from the melt with the learned potential PET-MAD, which also gave the vibrations, and relaxed with its cell in r²SCAN (our DFT code). The gap with vibrations is from one snapshot, so its difference from the gap at rest is noisy. A gap is at Γ. It passes over one filled level for every 20 anions, and up to as many empty ones that are spread over fewer than ten atoms. The number of empty levels that are passed over is 0 in r²SCAN, 1 in HSE06, and in dielectric-dependent PBE0 1 at rest and 1 in the snapshot. So those four gaps may not all end on the same level. With no empty level passed over in each, and the same filled ones, the gaps would be 4.11, 5.24, 5.85 and 5.21 eV. Our DFT code is version 0.2.0, and VASP is version 6.6.1, in our patched build r10. PET-MAD gives forces in two ways, as the gradient of its energy and by a quicker direct prediction, which needn't agree with it. This cell was quenched with the gradient, and the glasses in the method's own check against measurements with the direct forces. The optical permittivity is from r²SCAN in VASP.", "check_against_measurements": {"summary": "Barriers for holes were compared with 18 photoemission values from three groups, mostly of simple oxides on GaN. A change of insulator within one group's values was 0.63 eV off, against 1.03 eV for predicting no change, but among the metal oxides alone it was hardly better than predicting no change. Barriers for electrons failed the same check (1.6 eV off, no better than no change), and oxynitrides, the interface's own dipole and the other properties are unchecked.", "properties": {"barrier for holes": {"bar": "missed, with an error in a change of 0.63 eV, where 0.5 was allowed and predicting no change gives 1.03", "least_change_taken_as_resolved": "0.65 eV"}}, "failed": {"barrier for electrons": "an error in a change of 1.63 eV, against a bar of 0.50 and 1.60 for predicting no change"}}, "known_limit": "Against 12 measured cases on GaN and SiC, ten of this method's conduction edges were within about 0.8 eV, as often high as low. MgO's was about 3 eV too low, and that of an oxide of Al and Ti 1.5 eV too high. So a change in the barrier for electrons between insulators was no better than predicting none.", "caveats": ["By our own rule, a cell is partly crystallised if its cations' strongest Bragg peak is over half a perfect crystal's. Glassy ones have 0.15 to 0.4 of it, and some lie between.", "The hybrid's gaps of these glasses can miss those of real films by about 2 eV either way. Silica's is 9.9 eV against a measured 8.9 (Afanas'ev and Stesmans, 2000), and MgO's barriers on GaN are 2.3 eV for holes and 0.1 for electrons, against a measured 1.2 and 2.8 (Supardan and colleagues, 2019)."], "quench_ps": 14.4, "partly_crystallised": false, "density_g_cm3": 4.375, "optical_permittivity_zz": 4.271, "gap_ev": {"r2scan": 4.11, "hse06": 5.322, "dielectric_dependent_pbe0": 5.937, "dielectric_dependent_pbe0_with_vibrations": 5.427}, "cations": {"Sc": {"anions_around": 6.139, "median_bond_angstrom": 2.122}, "Ta": {"anions_around": 5.5, "median_bond_angstrom": 1.972}}, "largest_force_left_ev_angstrom": 0.027, "structure_from_learned_potential": {"lattice_angstrom": [[10.886, 0.0, 0.0], [0.0, 10.886, 0.0], [0.0, 0.0, 10.886]], "sites_fractional": [["O", 0.1544, 0.051, 0.7068], ["Sc", 0.9637, 0.4752, 0.7468], ["Sc", 0.1356, 0.2605, 0.0517], ["Sc", 0.634, 0.798, 0.0208], ["O", 0.7935, 0.4241, 0.6479], ["O", 0.7929, 0.4233, 0.1533], ["O", 0.2905, 0.7914, 0.2352], ["Sc", 0.6723, 0.0483, 0.1277], ["Sc", 0.0558, 0.1892, 0.769], ["Sc", 0.6211, 0.4972, 0.1964], ["O", 0.9171, 0.6567, 0.7943], ["O", 0.5546, 0.0866, 0.7522], ["Sc", 0.7363, 0.2996, 0.0072], ["Sc", 0.8463, 0.2537, 0.5815], ["O", 0.883, 0.1364, 0.7189], ["O", 0.6066, 0.9747, 0.953], ["O", 0.7045, 0.0861, 0.5151], ["O", 0.6659, 0.8379, 0.584], ["Sc", 0.0692, 0.7092, 0.8969], ["O", 0.9804, 0.6457, 0.0739], ["Sc", 0.6275, 0.7495, 0.3122], ["Sc", 0.5181, 0.7141, 0.5825], ["O", 0.4879, 0.6305, 0.2218], ["O", 0.7285, 0.5916, 0.3957], ["O", 0.3604, 0.6115, 0.6881], ["Sc", 0.8133, 0.5722, 0.009], ["O", 0.1827, 0.8041, 0.7394], ["Sc", 0.6569, 0.4716, 0.5213], ["O", 0.9874, 0.4653, 0.3455], ["Sc", 0.3701, 0.2461, 0.3103], ["O", 0.2411, 0.5258, 0.4728], ["O", 0.2354, 0.7358, 0.966], ["Sc", 0.6231, 0.1984, 0.3858], ["O", 0.0108, 0.9886, 0.4408], ["O", 0.8882, 0.7686, 0.5812], ["O", 0.5704, 0.189, 0.0403], ["O", 0.6871, 0.2705, 0.8334], ["Sc", 0.0983, 0.3935, 0.4894], ["O", 0.4774, 0.8063, 0.4098], ["O", 0.5071, 0.3595, 0.2272], ["O", 0.2944, 0.2663, 0.1374], ["Ta", 0.0835, 0.1206, 0.3483], ["Sc", 0.87, 0.3089, 0.2784], ["O", 0.1949, 0.2539, 0.3954], ["Ta", 0.0629, 0.5458, 0.2048], ["O", 0.0173, 0.1722, 0.1945], ["Sc", 0.387, 0.4526, 0.5628], ["O", 0.4942, 0.5694, 0.4675], ["O", 0.389, 0.2287, 0.8796], ["Sc", 0.4337, 0.2243, 0.6818], ["O", 0.2308, 0.0221, 0.3278], ["O", 0.4747, 0.73, 0.9635], ["Sc", 0.8875, 0.7939, 0.1931], ["O", 0.7166, 0.6868, 0.8951], ["O", 0.0911, 0.1072, 0.9502], ["O", 0.4881, 0.1024, 0.3049], ["O", 0.6099, 0.4523, 0.0049], ["O", 0.4714, 0.3003, 0.4689], ["O", 0.0152, 0.8783, 0.9351], ["Sc", 0.1788, 0.6524, 0.6182], ["O", 0.5787, 0.8865, 0.1901], ["O", 0.0174, 0.323, 0.6429], ["O", 0.1326, 0.5597, 0.7874], ["O", 0.7807, 0.9073, 0.7813], ["O", 0.0231, 0.9216, 0.1988], ["Sc", 0.4447, 0.3381, 0.046], ["Sc", 0.7366, 0.0879, 0.827], ["Sc", 0.9575, 0.0143, 0.051], ["Sc", 0.3527, 0.6486, 0.0779], ["O", 0.3498, 0.9572, 0.8521], ["O", 0.9637, 0.232, 0.4306], ["Sc", 0.9025, 0.6349, 0.4499], ["Sc", 0.4079, 0.9421, 0.251], ["O", 0.429, 0.8495, 0.6641], ["Sc", 0.2576, 0.4323, 0.8273], ["O", 0.2299, 0.5628, 0.2163], ["Sc", 0.2665, 0.9375, 0.6066], ["O", 0.5352, 0.3954, 0.6741], ["O", 0.8162, 0.1311, 0.9954], ["O", 0.3444, 0.4841, 0.9813], ["Sc", 0.6652, 0.446, 0.7957], ["Ta", 0.4559, 0.0691, 0.9375], ["O", 0.0136, 0.698, 0.3119], ["Sc", 0.36, 0.7606, 0.8231], ["O", 0.2215, 0.7867, 0.4869], ["O", 0.0193, 0.5542, 0.5711], ["O", 0.284, 0.3383, 0.6671], ["O", 0.1144, 0.3329, 0.8788], ["O", 0.6567, 0.6188, 0.6711], ["O", 0.7999, 0.9111, 0.0869], ["Sc", 0.5497, 0.9866, 0.6012], ["O", 0.3827, 0.02, 0.0821], ["O", 0.7463, 0.1722, 0.244], ["O", 0.795, 0.8351, 0.3499], ["Sc", 0.8284, 0.929, 0.4999], ["Sc", 0.1392, 0.851, 0.326], ["Sc", 0.3519, 0.6591, 0.3584], ["O", 0.3888, 0.0735, 0.5731], ["O", 0.0418, 0.4045, 0.1159], ["O", 0.844, 0.4362, 0.8954], ["Ta", 0.7776, 0.7481, 0.7282], ["O", 0.7434, 0.336, 0.426], ["O", 0.7254, 0.6751, 0.1487], ["Sc", 0.1654, 0.9569, 0.8661]]}, "structure_after_r2scan": {"lattice_angstrom": [[10.73, -0.251, 0.164], [-0.251, 10.945, -0.025], [0.164, -0.025, 10.886]], "sites_fractional": [["O", 0.2247, 0.0778, 0.6771], ["Sc", 0.9472, 0.4874, 0.7318], ["Sc", 0.1433, 0.2606, 0.0464], ["Sc", 0.6246, 0.8099, 0.0426], ["O", 0.7836, 0.4361, 0.6331], ["O", 0.7734, 0.3981, 0.163], ["O", 0.2869, 0.79, 0.2361], ["Sc", 0.6712, 0.0595, 0.1403], ["Sc", 0.1026, 0.2224, 0.7537], ["Sc", 0.6328, 0.5135, 0.2118], ["O", 0.8931, 0.6584, 0.7999], ["O", 0.5445, 0.0843, 0.7732], ["Sc", 0.7546, 0.3106, 0.9993], ["Sc", 0.8411, 0.2409, 0.6117], ["O", 0.9266, 0.1236, 0.7252], ["O", 0.6171, 0.9802, 0.9632], ["O", 0.7265, 0.0747, 0.5387], ["O", 0.6554, 0.8093, 0.5586], ["Sc", 0.0603, 0.7164, 0.8921], ["O", 0.9664, 0.6357, 0.0645], ["Sc", 0.6146, 0.7567, 0.3456], ["Sc", 0.4966, 0.6996, 0.6044], ["O", 0.4872, 0.6425, 0.2362], ["O", 0.7132, 0.573, 0.3802], ["O", 0.3468, 0.611, 0.7029], ["Sc", 0.7928, 0.5923, 0.9723], ["O", 0.1727, 0.8052, 0.7457], ["Sc", 0.639, 0.4475, 0.508], ["O", 0.9655, 0.4651, 0.3429], ["Sc", 0.3863, 0.2615, 0.2911], ["O", 0.2359, 0.525, 0.4794], ["O", 0.2236, 0.6973, 0.9653], ["Sc", 0.6134, 0.1674, 0.4193], ["O", 0.0098, 0.9848, 0.4313], ["O", 0.8886, 0.7676, 0.5863], ["O", 0.5826, 0.2008, 0.0317], ["O", 0.729, 0.2526, 0.7896], ["Sc", 0.0811, 0.4037, 0.4776], ["O", 0.4516, 0.8145, 0.4243], ["O", 0.4975, 0.3882, 0.2042], ["O", 0.3026, 0.2621, 0.1284], ["Ta", 0.0967, 0.1283, 0.3599], ["Sc", 0.8576, 0.2947, 0.2893], ["O", 0.2106, 0.2677, 0.3981], ["Ta", 0.0442, 0.5381, 0.1933], ["O", 0.0474, 0.1505, 0.1998], ["Sc", 0.3725, 0.4296, 0.5532], ["O", 0.4837, 0.5705, 0.4788], ["O", 0.3881, 0.22, 0.887], ["Sc", 0.4101, 0.1984, 0.6979], ["O", 0.2436, 0.0158, 0.3656], ["O", 0.4632, 0.7477, 0.9768], ["Sc", 0.8832, 0.787, 0.1858], ["O", 0.7096, 0.7357, 0.8959], ["O", 0.1008, 0.1158, 0.9337], ["O", 0.4977, 0.1172, 0.2883], ["O", 0.6248, 0.4535, 0.9673], ["O", 0.4843, 0.3201, 0.4471], ["O", 0.0089, 0.8876, 0.921], ["Sc", 0.169, 0.6581, 0.6185], ["O", 0.5871, 0.8912, 0.2183], ["O", 0.012, 0.3365, 0.6426], ["O", 0.1113, 0.5665, 0.7796], ["O", 0.7463, 0.9209, 0.7367], ["O", 0.0353, 0.9018, 0.1806], ["Sc", 0.453, 0.3471, 0.0305], ["Sc", 0.7648, 0.0824, 0.8376], ["Sc", 0.9699, 0.0139, 0.053], ["Sc", 0.3479, 0.6462, 0.0863], ["O", 0.3307, 0.9589, 0.8795], ["O", 0.9718, 0.23, 0.4347], ["Sc", 0.8879, 0.6361, 0.4423], ["Sc", 0.4101, 0.9437, 0.2637], ["O", 0.4262, 0.856, 0.673], ["Sc", 0.2585, 0.471, 0.8275], ["O", 0.2126, 0.5568, 0.2148], ["Sc", 0.3061, 0.9462, 0.5569], ["O", 0.5197, 0.3717, 0.6709], ["O", 0.8286, 0.1417, 0.0063], ["O", 0.3553, 0.489, 0.9794], ["Sc", 0.6584, 0.4225, 0.7787], ["Ta", 0.4627, 0.0697, 0.9468], ["O", 0.0072, 0.6908, 0.3041], ["Sc", 0.3469, 0.7776, 0.8396], ["O", 0.2131, 0.7836, 0.4846], ["O", 0.0098, 0.5639, 0.5591], ["O", 0.2712, 0.3327, 0.6825], ["O", 0.1282, 0.347, 0.8856], ["O", 0.6396, 0.6158, 0.6936], ["O", 0.8026, 0.9193, 0.0984], ["Sc", 0.5822, 0.9722, 0.6347], ["O", 0.4022, 0.0119, 0.0974], ["O", 0.7538, 0.1414, 0.2777], ["O", 0.8038, 0.8126, 0.3574], ["Sc", 0.8387, 0.9238, 0.5018], ["Sc", 0.1306, 0.8483, 0.3223], ["Sc", 0.3386, 0.6621, 0.3646], ["O", 0.4575, 0.0744, 0.5468], ["O", 0.0272, 0.3838, 0.1252], ["O", 0.8483, 0.4399, 0.8886], ["Ta", 0.7614, 0.7489, 0.7221], ["O", 0.7382, 0.3122, 0.4399], ["O", 0.7225, 0.671, 0.1343], ["Sc", 0.155, 0.9739, 0.8271]]}, "run_times": ["r²SCAN and HSE06 on the channel's crystal in our DFT code (4 atoms): 11 s on 16 vCPUs (Intel Xeon).", "melt and quench of the insulator on the channel with PET-MAD, 10 runs (286 atoms): 874 to 1,644 s each on 16 vCPUs (AMD EPYC, Intel Xeon).", "r²SCAN relaxation of the stack in our DFT code, 10 runs (376 atoms): 306 to 692 s each on 16 vCPUs (AMD EPYC, Intel Xeon).", "melt, quench and vibrations of the glass with PET-MAD, on its energy's gradient, 6 runs (104 atoms): 2,960 to 3,583 s each on 4 vCPUs (AMD EPYC).", "r²SCAN relaxation of the glass in our DFT code, 6 runs (104 atoms): 109 to 654 s each on 16 vCPUs (AMD EPYC, Intel Xeon).", "levels of the glass in our DFT code, once with HSE06 and twice with dielectric-dependent PBE0, 6 runs (104 atoms): 210 to 414 s each on 16 vCPUs (AMD EPYC)."]}